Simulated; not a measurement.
{"formula": "TaMnIrZn", "space_group": "I-4m2", "property": "a calculation that gave no result", "of": {"calculation": "magnetocrystalline anisotropy", "settings": {"functional": "r2SCAN", "self-consistent": false}}, "method": {"name": "magnetocrystalline anisotropy, for the crystal as relaxed in r²SCAN", "program": "dft"}, "notes": ["The remaining notes are on the crystal's structure and ground state.", "r²SCAN can give a metal moments that are too large, or that the real one lacks, and can choose the wrong order."], "structure": {"cell": {"a": 4.46, "c": 5.967}, "sites": [["Ta", "2a", 0, 0, 0], ["Mn", "2c", 0, 0.5, 0.25], ["Ir", "2d", 0, 0.5, 0.75], ["Zn", "2b", 0, 0, 0.5]], "relaxed_in": "r²SCAN", "starting_structure": "a calculated one from the Open Quantum Materials Database"}, "ground_state": {"method": "r²SCAN", "program": "dft", "energy_above_hull_meV_per_atom": 61, "magnetic_order": "antiferromagnetic"}, "notes_on_the_results": {"notes": ["The anisotropy is not settled, since the spins' response to spin–orbit coupling comes out unstable. An unstable response may be the method's fault, or the calculated collinear order may be no minimum.", "The remaining notes are on the crystal's structure and ground state.", "The crystal's relaxation began in space group F-43m with 4 atoms in the primitive cell, and didn't keep that symmetry."]}, "run_times": {"this_calculation": ["r²SCAN single point with force-theorem magnetic anisotropy, stopped by an error, 3 runs (16 atoms, 6×6×6 k-mesh, spin-polarised): 64 s to 2.7 min each on 16 vCPUs, summing to 5.4 min."]}}